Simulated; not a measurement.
{"formula": "Ti5Te8", "space_group": "C2/m", "property": "band gap", "method": {"name": "HSE06, without phonons or spin–orbit coupling", "program": "dft", "known_error": "In our tests on 44 magnetic insulators of 3d metals, HSE06 missed the measured gap, mostly an edge of absorption, by 0.7 eV on average, and was usually too wide."}, "notes": ["Whether the gap is direct is judged in the zone of the magnetic cell, which is twice as large as the crystal's primitive cell and folds its bands.", "Spin–orbit coupling, which is left out, may narrow or close this gap.", "In our tests on 257 tellurides, it took 0.2 eV off the gap in the median, and up to 0.6.", "HSE06 can hold up moments and open a false gap in a compound that is really a metal, as many with one d electron or a mixed valence are.", "HSE06 with spin–orbit coupling isn't set up here for magnets.", "The remaining notes are on the crystal's structure and ground state.", "r²SCAN+rVV10 can give a metal moments that are too large, or that the real one lacks, and can choose the wrong order."], "caution": "Some of these results are doubtful; see the notes after them.", "values": {"band_gap_eV": 0.09, "gap_type": "indirect", "least_direct_gap_eV": 0.22, "band_gap_with_spin_orbit_eV": null, "sizes_of_the_largest_moments_within_atomic_spheres_μB": {"Ti": 0.83}}, "structure": {"cell": {"a": 12.683, "b": 7.847, "c": 9.167, "beta": 132.86}, "sites": [["Ti", "2a", 0, 0, 0], ["Ti", "4h", 0, 0.2846, 0.5], ["Ti", "4i", 0.2558, 0, 0.0218], ["Te", "4i", 0.0347, 0, 0.3351], ["Te", "4i", 0.4477, 0, 0.6748], ["Te", "8j", 0.2056, 0.2548, 0.1727]], "relaxed_in": "r²SCAN+rVV10", "starting_structure": "a calculated one from the Materials Project"}, "ground_state": {"method": "r²SCAN+rVV10", "program": "dft", "energy_above_hull_meV_per_atom": 0, "band_gap_eV": 0.0, "band_gap_with_spin_orbit_eV": 0.0, "magnetic_order": "antiferromagnetic"}, "notes_on_the_results": {"notes": ["HSE06's run for the gap ends with other moments than the ground state's: the moment on one Ti goes from 0.00 to 0.47 μB."]}, "run_times": {"this_property": ["HSE06 single point with band energies, 5 runs (26 atoms, 24 k-points, spin-polarised): from 4.3 min (bands at 6 k-points) to 6.8 min (bands at 17 k-points) on 32 vCPUs (AMD EPYC), summing to 29 min.", "PBEsol+U single point, 6 runs (26 atoms, 4 k-points, spin-polarised): 20 to 72 s each on 4 vCPUs (AMD EPYC), summing to 4.0 min.", "PBEsol+U search for the lowest filling of the orbitals (26 atoms, 4 k-points, spin-polarised, light settings): 14 min on 16 vCPUs (AMD EPYC).", "HSE06 single point with band energies, with its SCF unconverged, 2 runs (26 atoms, 24 k-points, bands at 6 k-points, spin-polarised): 8.0 to 9.1 min each on 32 vCPUs (AMD EPYC).", "Together these used 29 vCPU-hours."]}}